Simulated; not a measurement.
{"formula": "AgAlS2", "space_group": "I-42d", "property": "band gap under pressure", "method": {"name": "r²SCAN, from cells of slightly less and more volume with the shape and atoms relaxed, at 0 K", "program": "dft", "known_error": "In our tests of r²SCAN on nine mostly stiff crystals without moments, the gap's dE/d ln V was on average 1.0 eV from the measured one and its dE/dP 7 meV per GPa, though a soft crystal's error per GPa can be many times that."}, "notes": ["The remaining notes are on the crystal's structure and ground state.", "r²SCAN puts Cu's and Ag's filled d levels too high, so such a compound's gap is typically 0.6 to 1.1 eV too narrow, and can close."], "structure": {"cell": {"a": 5.731, "c": 10.342}, "sites": [["Ag", "4a", 0, 0, 0], ["Al", "4b", 0, 0, 0.5], ["S", "8d", 0.2952, 0.25, 0.125]], "relaxed_in": "r²SCAN", "starting_structure": "a measured one from the Crystallography Open Database"}, "values": {"gap_slope_with_pressure_meV_per_GPa": 52.6, "gap_slope_with_log_volume_eV": -3.7, "least_direct_gap_slope_with_log_volume_eV": -3.3, "hydrostatic_bulk_modulus_GPa": 70.3}, "ground_state": {"method": "r²SCAN", "program": "dft", "energy_above_hull_meV_per_atom": 0, "band_gap_eV": 2.51, "magnetic_order": "none"}, "notes_on_the_results": {"notes": ["With 2% less and more volume (steps of 0.02 in ln V), and the shape and atoms relaxed, the pressure changes by +1.47 and −1.34 GPa, which is a bulk modulus of 70.3 GPa. Each 1% of volume changes a by 0.29% and c by 0.42%.", "The r²SCAN gap changes by +75 meV when squeezed and by −73 meV when stretched, so dE/d ln V is −3.70 eV and dE/dP is 52.6 meV per GPa.", "The least direct gap changes by +67 meV when squeezed and by −65 meV when stretched, so its dE/d ln V is −3.30 eV and its dE/dP is 46.9 meV per GPa."]}, "run_times": {"this_property": ["r²SCAN relaxation in a fixed cell, 7 runs (8 atoms, 245 k-points): from 10 s (1 step) to 47 s (3 steps) on 4 vCPUs, summing to 2.7 min.", "r²SCAN single point with band energies, 3 runs (8 atoms, 75 k-points, bands at 39 k-points): 15 to 16 s each on 4 vCPUs (AMD EPYC), summing to 47 s.", "Together these used 14 vCPU-minutes."]}}